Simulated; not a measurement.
{"conductor": "PtAl (B20)", "space_group": "P2_13 (198)", "shape": "a free-standing (100) film with both faces ending in Al and Pt that, as cut, lies 0.92 Å above the next layer, of Al and Pt", "atoms_in_the_bare_cut's_repeat": "Al10Pt10", "nominal_thickness_nm_at_r²SCAN's_lattice": 1.22, "series": ["The (100) films of PtAl (B20) with both faces ending in Al and Pt that, as cut, lies 0.92 Å above the next layer, of Al and Pt", "Conductors' bare films of about 1.15 nm in thickness"], "about": "The ballistic conductance counts the channels that are open along the current, with the atoms at rest. It's the most that this perfect periodic structure could pass, with ideal contacts, and isn't a resistivity: a real line conducts far less once it's longer than a mean free path, and roughness can scatter its surface's states most.", "method": "Plane-wave PAW DFT in VASP, in r²SCAN, PBEsol, RPBE and PBEsol+SOC, at 450 eV, with the datasets Al and Pt, about 15 Å of vacuum and no dipole correction. The structure is r²SCAN's, and in PBEsol and RPBE it's scaled evenly to that method's own bulk volume, without being relaxed again. PBEsol+SOC adds spin–orbit coupling to PBEsol's converged potential, without further self-consistency. The self-consistent run, which gives the work function, has a Gaussian smearing of 0.06 eV, and k-points that span 60 Å or more. In its fixed potential we took the bands and their slopes at 144 k-points in r²SCAN. Our own script then continued each level linearly across its cell of that mesh, found the chemical potential at 300 K, and averaged the number of open channels over the electrons' energies. The bulk's values are calculated likewise, along the same direction. The nominal thickness is that of a layer that holds the conductor's atoms at the bulk's mean volume for an atom. The excess energy is at 0 K, over as much of the bulk crystal as its atoms make. 1 fΩ m² is 10⁻¹⁵ Ω m², and one quantum is 77.5 µS.", "structure_found_by": "It's a flat cut through the crystal. It keeps r²SCAN's bulk lattice along its plane, in the shortest repeat. PBEsol relaxed all its atoms, both as cut and from a shaken start with no symmetry. The shaken one ended no lower, to within 7 meV, so r²SCAN then relaxed the other. Longer repeats and other packings weren't searched, so it needn't be the lowest form, and a real film might reconstruct or break up. r²SCAN's relaxation has 0.1 eV of smearing, and k-points that span 40 Å or more. With those it also tried a start with parallel moments and one with mixed signs. No moment of 0.1 μB stayed that lowers the cell by 3 meV, so the final runs start with no spin.", "tests": "Our sums gave free electrons' exact conductance within 1% in one, two and three dimensions, but they can miscount at a node or a small gap, usually upwards, unless the mesh there is very fine. Several metals' bulk conductances are within about 1% of those that a second code, our DFT code, gave by another method, and CoSi's and CuAl2's within 3%. A finer mesh moved most tested bulks' by at most about 1%. In seven films, of Cu, Ru, Mo, NiAl, MoP, CoSi and NbAs, a cutoff of 600 eV, 5 Å more vacuum, denser k-points or a finer mesh for the bands moved r²SCAN's conductance by at most 1.1%, its excess energy by 0.4% and its work function by 0.03 eV (0.7%). ", "lab_check": "The conductance hasn't been checked against measurements. The work functions missed our check, on 24 clean faces of ten elements, in films of 1.5 nm or more, against Derry, Kern and Worth's recommended values (as arXiv:1902.07811 quotes them). On average r²SCAN's were 0.28 eV (5.9%) off, PBEsol's 0.20 eV (4.2%) and RPBE's 0.41 eV (8.7%), mostly too low, where our mark was 5%. Their changes between faces were 38 to 43% off, against a mark of 35%, though about 89% had the right sign.", "results": {"r²SCAN": {"ballistic_conductance_along": {"[010]": {"in_quanta_of_2e2_over_h_per_nm_of_width": 5.0, "per_area_of_the_cross_section_per_fOhm_m2": 0.318, "the_bulk's_per_fOhm_m2": 0.202, "over_the_bulk's": 1.57, "quanta_with_the_chemical_potential_shifted_by_eV": {"-0.2": 4.76, "-0.1": 4.91, "+0.1": 5.23, "+0.2": 5.63}, "conductivity_over_the_bulk's_if_all_states_had_one_lifetime": 1.48}, "[001]": {"in_quanta_of_2e2_over_h_per_nm_of_width": 4.91, "per_area_of_the_cross_section_per_fOhm_m2": 0.312, "the_bulk's_per_fOhm_m2": 0.202, "over_the_bulk's": 1.54, "quanta_with_the_chemical_potential_shifted_by_eV": {"-0.2": 4.74, "-0.1": 4.69, "+0.1": 5.57, "+0.2": 5.38}, "conductivity_over_the_bulk's_if_all_states_had_one_lifetime": 1.51}}, "density_of_states_at_the_chemical_potential_per_eV_and_atom_of_the_conductor": 0.206, "the_bulk's_density_of_states": 0.136, "work_function_eV": 4.5, "excess_energy_eV_per_atom": 0.23, "excess_energy_per_nominal_surface_J_m2": 1.55}, "PBEsol": {"lengths_scaled_by": 0.9981, "ballistic_conductance_along": {"[010]": {"in_quanta_of_2e2_over_h_per_nm_of_width": 5.11, "per_area_of_the_cross_section_per_fOhm_m2": 0.326, "the_bulk's_per_fOhm_m2": 0.209, "over_the_bulk's": 1.56, "quanta_with_the_chemical_potential_shifted_by_eV": {"-0.2": 4.79, "-0.1": 4.99, "+0.1": 5.44, "+0.2": 5.67}, "conductivity_over_the_bulk's_if_all_states_had_one_lifetime": 1.46}, "[001]": {"in_quanta_of_2e2_over_h_per_nm_of_width": 5.0, "per_area_of_the_cross_section_per_fOhm_m2": 0.318, "the_bulk's_per_fOhm_m2": 0.209, "over_the_bulk's": 1.53, "quanta_with_the_chemical_potential_shifted_by_eV": {"-0.2": 4.74, "-0.1": 4.74, "+0.1": 5.67, "+0.2": 5.37}, "conductivity_over_the_bulk's_if_all_states_had_one_lifetime": 1.46}}, "density_of_states_at_the_chemical_potential_per_eV_and_atom_of_the_conductor": 0.227, "the_bulk's_density_of_states": 0.149, "work_function_eV": 4.54, "excess_energy_eV_per_atom": 0.245, "excess_energy_per_nominal_surface_J_m2": 1.66}, "RPBE": {"lengths_scaled_by": 1.0133, "ballistic_conductance_along": {"[010]": {"in_quanta_of_2e2_over_h_per_nm_of_width": 5.22, "per_area_of_the_cross_section_per_fOhm_m2": 0.327, "the_bulk's_per_fOhm_m2": 0.232, "over_the_bulk's": 1.41, "quanta_with_the_chemical_potential_shifted_by_eV": {"-0.2": 4.93, "-0.1": 5.12, "+0.1": 5.51, "+0.2": 5.81}, "conductivity_over_the_bulk's_if_all_states_had_one_lifetime": 1.39}, "[001]": {"in_quanta_of_2e2_over_h_per_nm_of_width": 5.1, "per_area_of_the_cross_section_per_fOhm_m2": 0.32, "the_bulk's_per_fOhm_m2": 0.232, "over_the_bulk's": 1.38, "quanta_with_the_chemical_potential_shifted_by_eV": {"-0.2": 4.82, "-0.1": 4.92, "+0.1": 5.71, "+0.2": 5.44}, "conductivity_over_the_bulk's_if_all_states_had_one_lifetime": 1.4}}, "density_of_states_at_the_chemical_potential_per_eV_and_atom_of_the_conductor": 0.228, "the_bulk's_density_of_states": 0.185, "work_function_eV": 4.36, "excess_energy_eV_per_atom": 0.188, "excess_energy_per_nominal_surface_J_m2": 1.23}, "PBEsol+SOC": {"lengths_scaled_by": 0.9981, "ballistic_conductance_along": {"[010]": {"in_quanta_of_2e2_over_h_per_nm_of_width": 4.65, "per_area_of_the_cross_section_per_fOhm_m2": 0.296, "the_bulk's_per_fOhm_m2": 0.198, "over_the_bulk's": 1.5, "quanta_with_the_chemical_potential_shifted_by_eV": {"-0.2": 4.44, "-0.1": 4.66, "+0.1": 5.02, "+0.2": 5.35}, "conductivity_over_the_bulk's_if_all_states_had_one_lifetime": 1.41}, "[001]": {"in_quanta_of_2e2_over_h_per_nm_of_width": 4.49, "per_area_of_the_cross_section_per_fOhm_m2": 0.286, "the_bulk's_per_fOhm_m2": 0.198, "over_the_bulk's": 1.45, "quanta_with_the_chemical_potential_shifted_by_eV": {"-0.2": 4.24, "-0.1": 4.34, "+0.1": 5.0, "+0.2": 5.02}, "conductivity_over_the_bulk's_if_all_states_had_one_lifetime": 1.4}}, "density_of_states_at_the_chemical_potential_per_eV_and_atom_of_the_conductor": 0.238, "the_bulk's_density_of_states": 0.167}}, "agreement_on_the_conductance_per_area": {"[010]": {"range_across_methods_as_percent_of_their_mean": 10, "it_is": "above the bulk's in every method"}, "[001]": {"range_across_methods_as_percent_of_their_mean": 11, "it_is": "above the bulk's in every method"}}, "inside_the_film": {"about": "In r²SCAN. The shares of the conductance along [010] weigh each state by its projections on the atoms' spheres, which favour d orbitals.", "layers": 10, "spacings_of_the_top_layers_in_the_bulk_and_here_A": [[0.923, 0.728], [1.516, 1.623], [0.923, 0.852]], "percent_of_the_conductance_by_layer_from_the_top": [["AlPt", 12.5], ["AlPt", 12.6], ["AlPt", 8.3], ["AlPt", 8.9], ["AlPt", 7.7], ["AlPt", 7.7], ["AlPt", 8.9], ["AlPt", 8.3], ["AlPt", 12.6], ["AlPt", 12.5]]}, "structure_in_r²SCAN": {"repeat_A": [[4.8774, 0.0, 0.0], [0.0, 4.8774, 0.0]], "currents'_directions": {"[010]": [1.0, 0.0, 0.0], "[001]": [0.0, 1.0, 0.0]}, "atoms_A": [["Pt", 6.535, 4.116, 7.664], ["Al", 5.652, 6.617, 7.636], ["Al", 4.11, 4.09, 8.328], ["Pt", 8.098, 6.527, 8.428], ["Pt", 5.621, 5.641, 10.022], ["Al", 6.58, 8.057, 9.979], ["Al", 8.067, 5.638, 10.853], ["Pt", 4.131, 8.092, 10.851], ["Pt", 6.56, 4.111, 12.413], ["Al", 5.63, 6.563, 12.414], ["Al", 4.125, 4.124, 13.286], ["Pt", 8.072, 6.55, 13.287], ["Pt", 5.624, 5.654, 14.849], ["Al", 6.566, 8.077, 14.847], ["Al", 8.052, 5.619, 15.721], ["Pt", 4.134, 8.079, 15.678], ["Pt", 6.534, 4.088, 17.272], ["Al", 5.645, 6.529, 17.372], ["Al", 4.102, 4.179, 18.064], ["Pt", 8.097, 6.555, 18.036]]}, "run_times": ["r²SCAN relaxation of a bulk crystal, in VASP, 2 runs (8 atoms): 48 to 188 s each on 16 vCPUs (AMD EPYC).", "r²SCAN bands of a bulk crystal, in VASP (8 atoms): 1,477 s on 32 vCPUs (AMD EPYC).", "PBEsol relaxation of a bulk crystal, in VASP, 2 runs (8 atoms): 23 to 57 s each on 16 vCPUs (AMD EPYC, Intel Xeon).", "PBEsol bands of a bulk crystal, in VASP (8 atoms): 867 s on 32 vCPUs (Intel Xeon).", "RPBE relaxation of a bulk crystal, in VASP, 2 runs (8 atoms): 16 to 48 s each on 16 vCPUs (Intel Xeon).", "RPBE bands of a bulk crystal, in VASP (8 atoms): 452 s on 32 vCPUs (AMD EPYC).", "PBEsol bands with spin–orbit coupling of a bulk crystal, in VASP (8 atoms): 1,218 s on 32 vCPUs (Intel Xeon).", "PBEsol relaxation of a film, in VASP, 2 runs (20 atoms): 408 to 476 s each on 32 vCPUs (AMD EPYC).", "r²SCAN relaxation of a film, in VASP (20 atoms): 1,322 s on 32 vCPUs (Intel Xeon).", "r²SCAN single point of a film, in VASP, 2 runs (20 atoms): 974 to 1,608 s each on 32 vCPUs (AMD EPYC, Intel Xeon).", "r²SCAN bands of a film, in VASP (20 atoms): 2,146 s on 32 vCPUs (Intel Xeon).", "r²SCAN single point of a bulk crystal, in VASP (8 atoms): 227 s on 16 vCPUs (AMD EPYC).", "PBEsol bands of a film, in VASP (20 atoms): 866 s on 32 vCPUs (AMD EPYC).", "PBEsol single point of a bulk crystal, in VASP (8 atoms): 63 s on 16 vCPUs (Intel Xeon).", "RPBE bands of a film, in VASP (20 atoms): 1,807 s on 32 vCPUs (Intel Xeon).", "RPBE single point of a bulk crystal, in VASP (8 atoms): 135 s on 16 vCPUs (Intel Xeon).", "PBEsol bands with spin–orbit coupling of a film, in VASP (20 atoms): 4,816 s on 32 vCPUs (AMD EPYC)."]}